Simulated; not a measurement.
{"formula": "La3Ni3In8", "space_group": "C2/m", "property": "optical response and colour of a metal", "method": {"name": "r²SCAN", "program": "dft", "known_error": "In our tests on 21 metals, its reflectance near 633 nm missed the measured one by 4 percentage points in the median, but by 19 to 28 in copper, TiN and AuAl₂, and in an earlier test by 38 in VN."}, "notes": ["The spectrum is that of independent particles, without local fields or spin–orbit coupling. The free electrons' damping isn't calculated, but taken as 0.1 eV. The transitions between bands are smeared by 0.1 eV, and their lifetimes, which would smooth peaks and dips, are left out.", "A reflectance is a flat surface's at normal incidence, and the colour is that of its mirror reflection in daylight. They and ε are means over polarisations. The film is free-standing and has that mean ε, and the sunlight is AM1.5G. The sphere is far smaller than the wavelength, and a value for a range is a mean over photon energy.", "r²SCAN misplaces the f levels of La, so the transitions from or to them are unreliable.", "The lowest plasmon is taken as the first energy at which ε₁ rises through zero with an ε₂ under 2, or under 5 if that zero is sharp. The strongest peak of energy loss can lie far higher. Over 8 eV ε₁ often grazes zero, so the plasmon can be many eV wide, and another zero could have counted. Its energy hasn't been tested against measurement."], "values": {"unscreened_plasma_energy_of_free_electrons_eV": 2.72, "least_unscreened_plasma_energy_over_polarisations_eV": 2.12, "polarisation_of_plasmon_and_onset": "in the direction in which the crystal conducts best", "lowest_plasmon_eV": 12.11, "interband_onset_eV": null, "reflectance_percent": {"450 nm": 54, "550 nm": 55, "633 nm": 57, "650 nm": 58}, "permittivity_at_633_nm": {"ε1": -1.7, "ε2": 23}, "interband_ε2": {"0.5 eV": 79, "0.75 eV": 44, "1 eV": 34, "1.25 eV": 32, "1.5 eV": 28, "2 eV": 22, "3 eV": 16, "5 eV": 7.7}, "plasmonic_quality_−ε1/ε2_at_633_nm": 0.07, "colour_CIELAB": {"L*": 79, "a*": 1, "b*": 2, "C*": 2}, "sunlight_absorbed_by_an_opaque_piece_percent": 41, "daylight_through_a_10_nm_film_percent": 21, "width_of_hyperbolic_range_eV": 0.0, "absorption_of_a_small_sphere_in_water_um2_per_um3": {"400 to 700 nm": 14, "700 to 1350 nm": 4.8}, "mean_interband_ε2_from_800_to_2500_nm": 39}, "structure": {"cell": {"a": 17.195, "b": 4.813, "c": 9.185, "beta": 122.53}, "sites": [["La", "2a", 0, 0, 0], ["La", "4i", 0.2829, 0, 0.2766], ["Ni", "2c", 0, 0, 0.5], ["Ni", "4i", 0.3421, 0, 0.6768], ["In", "4i", 0.1327, 0, 0.8305], ["In", "4i", 0.1531, 0, 0.4367], ["In", "4i", 0.3528, 0, 0.9645], ["In", "4i", 0.4877, 0, 0.6557]], "relaxed_in": "r²SCAN", "starting_structure": "a calculated one from the Alexandria database"}, "ground_state": {"method": "r²SCAN", "program": "dft", "energy_above_hull_meV_per_atom": 75, "magnetic_order": "none"}, "notes_on_the_results": {"notes": ["The free electrons' plasma energy is 2.72 eV (3.3 along b, 2.6 at 48° from a and 2.1 at 16° from c). The plasmon is given for light polarised in the direction in which the crystal conducts best. That polarisation's ε₁ first rises through zero at 1.20 eV, but with an ε₂ of 26 that is too damped to count as a plasmon. The lowest zero that is sharp, or has little loss, is the plasmon at 12.11 eV.", "For light polarised in the direction in which the crystal conducts best, the ε₂ of the transitions between bands is already over 1 at 0.3 eV, the lowest energy that is looked at, so no onset is given. A clear window, in which it stays under 1 just above the plasmon, is looked for only where the plasmon lies under 5 eV.", "At 633 nm, by axis, ε is −3.7 + 26i at 23° from a, −2.5 + 23i at 56° from c and 1.2 + 21i along b. Depending on the polarisation, the reflectance runs from 53 to 61%, a contrast of 7 points by the unrounded values.", "The absorption of a small sphere of it in water has no strong, clear peak between 0.5 and 5 eV, but rises to 70 μm² per μm³ by 5 eV. The sphere's plasmon needs ε₁ near −3.5 and a small ε₂.", "From 1.39 eV to 2.27 eV, ε₁ is negative for one polarisation and positive for another, and that is the widest of several such stretches. But to count as hyperbolic it has to be larger in size than ε₂ in both, and no such range is 0.05 eV wide. Within that stretch it comes nearest at 1.68 eV, where ε is −4.4 + 27i perpendicular to the bc plane and 5.8 + 27i along c."]}, "run_times": {"this_property": ["r²SCAN single point with independent-particle optics (14 atoms, 189 k-points, 238 bands, k·p interpolation between the k-points): 3.5 min on 16 vCPUs (Intel Xeon)."]}}